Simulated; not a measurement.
{"formula": "Ba5MgIn2", "space_group": "I4/mcm", "property": "altermagnetism and spin splitting", "method": {"name": "r²SCAN", "program": "dft", "known_error": "Its classing of a given order agreed with a second analysis for all 137 antiferromagnets in our tests, so it is as sure as the calculated order and structure."}, "notes": ["In the calculated order, spins are opposed in half of the In–In pairs at 3.14 Å. The real crystal's pattern can be another."], "caution": "The crystal's structure or ground state is in some doubt; see the notes after the results.", "structure": {"cell": {"a": 9.592, "c": 16.682}, "sites": [["Ba", "4c", 0, 0, 0], ["Ba", "16l", 0.1719, 0.6719, 0.1378], ["Mg", "4a", 0, 0, 0.25], ["In", "8h", 0.3843, 0.8843, 0]], "relaxed_in": "r²SCAN", "starting_structure": "a calculated one from the Alexandria database"}, "values": {"is_altermagnet": false, "largest_spin_moment_within_a_sphere_μB": 0.13}, "ground_state": {"method": "r²SCAN", "program": "dft", "energy_above_hull_meV_per_atom": 53, "magnetic_order": "antiferromagnetic", "kind_of_order_is_decided_in_this_method": false}, "notes_on_the_results": {"notes": ["It isn't an altermagnet, since a translation takes one spin's atoms to the other's, which makes the two spins' bands the same at every k-point. None of the orders that were searched is one.", "The remaining notes are on the crystal's structure and ground state.", "The magnetic order is undecided, since the lowest states are too close to rank with confidence. DFT often gives a metal weak moments that the real one lacks, so this one's may not be real.", "In its magnetic order, a distortion strains the crystal by up to 0.9% and shifts atoms by up to 0.05 Å, which is averaged out in the structure that is given."]}}